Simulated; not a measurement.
{"formula": "NaCo(SO4)F·2H2O", "space_group": "P2_1/m", "property": "band gap", "method": {"name": "HSE06, without phonons or spin–orbit coupling", "program": "dft", "known_error": "In our tests on 44 magnetic insulators of 3d metals, HSE06 missed the measured gap, mostly an edge of absorption, by 0.7 eV on average, and was usually too wide."}, "notes": ["Whether the gap is direct is judged in the zone of the magnetic cell, which is twice as large as the crystal's primitive cell and folds its bands.", "Excitations within a partly filled d shell can absorb light far below this gap.", "The remaining notes are on the crystal's structure and ground state.", "r²SCAN+U can choose the wrong magnetic order, or give one to a crystal that really has none."], "values": {"band_gap_eV": 5.1, "gap_type": "direct", "least_direct_gap_eV": 5.1, "sizes_of_the_largest_moments_within_atomic_spheres_μB": {"Co": 2.63}}, "structure": {"cell": {"a": 5.695, "b": 7.279, "c": 7.184, "beta": 113.67}, "sites": [["Na", "2e", 0.3763, 0.25, 0.805], ["Co", "2a", 0, 0, 0], ["H", "4f", 0.2974, 0.5904, 0.3777], ["H", "4f", 0.4244, 0.0715, 0.3065], ["S", "2e", 0.8522, 0.25, 0.3058], ["O", "2e", 0.1159, 0.25, 0.4557], ["O", "2e", 0.6688, 0.25, 0.4093], ["O", "4f", 0.2067, 0.5838, 0.8266], ["O", "4f", 0.3319, 0.5449, 0.2634], ["F", "2e", 0.1423, 0.25, 0.9887]], "relaxed_in": "r²SCAN+U (U = 2.3 eV on Co)", "starting_structure": "a measured one, of the deuterated compound, from the Crystallography Open Database"}, "ground_state": {"method": "r²SCAN+U", "program": "dft", "energy_above_hull_meV_per_atom": 0, "band_gap_eV": 3.96, "magnetic_order": "antiferromagnetic"}, "run_times": {"this_property": ["HSE06 single point with band energies (56 atoms, 12 k-points, bands at 7 k-points, spin-polarised): 2.6 min on 16 vCPUs (AMD EPYC)."]}}